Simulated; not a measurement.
{"formula": "CaGa2Se4", "space_group": "Fddd", "property": "point defect", "of": {"defect": "N on Se's site", "site": ["Se", "32h", 0.0021, 0.0932, 0.2486]}, "method": {"name": "r²SCAN supercell at one k-point, searched from several starting structures in PBEsol, corrected for its size, and set against HSE06's band edges", "program": "VASP 6.6.1, with our DFT code for the band edges and the permittivity, and pydefect 0.10.1 for the correction", "known_error": "Twenty-four acceptors' levels were 0.26 eV from measured ones on average, and mostly too deep, and localised holes were up to 0.8 eV too deep; formation energies were 0.5 eV off for Schottky and Frenkel pairs, nearly all in halides, and a like calculation of neutral oxygen vacancies was 0.8 eV off."}, "notes": ["N₂ is taken as no richer than at 1000 K and 1 bar, and all else is at 0 K.", "The remaining notes are on the crystal's structure and ground state.", "The gap in r²SCAN is typically 20 to 30% too narrow, by our tests."], "caution": "Some of these results are doubtful; see the notes after them.", "values": {"host_band_gap_eV": 3.03, "stable_charges": [0, -1], "further_charges_may_be_stable": true, "transition_levels": [{"charges": "0/-1", "above_valence_band_eV": 0.72, "below_conduction_band_eV": 2.31, "kind": "hole localised at the defect"}], "formation_energy_with_fermi_level_at_valence_band_top_eV": {"0": 2.95, "-1": 3.67}, "formation_energy_with_fermi_level_in_mid_gap_eV": 2.16, "growth_for_these_energies": {"favours_the_defect": "most", "chemical_potentials_from_elements_at_0_K_eV": {"N": -1.03, "Se": -0.81}, "in_equilibrium_with": ["N₂ gas at 1000 K and 1 bar", "solid CaSe from the Materials Project", "solid GaSe from the Materials Project"]}, "unpaired_electrons": {"0": 1, "-1": 0}, "capture_of_a_carrier": {"charge_before": 0, "captures": "electron", "zero_phonon_line_eV": 2.31, "relaxation_energy_eV": 0.7, "mean_phonon_energy_meV": 24, "huang_rhys_factor": 29.3, "classical_barrier_to_nonradiative_capture_eV": 0.92, "emission_peak_if_radiative_eV": 1.61, "emission_width_at_300_K_eV": 0.46}}, "structure": {"origin_choice": 2, "cell": {"a": 12.737, "b": 21.107, "c": 21.213}, "sites": [["Ca", "8a", 0.125, 0.125, 0.125], ["Ca", "8b", 0.125, 0.125, 0.625], ["Ca", "16g", 0.125, 0.125, 0.3729], ["Ga", "32h", 0.0848, 0.3044, 0.2497], ["Ga", "32h", 0.1237, 0.2612, 0.7506], ["Se", "32h", 0.0021, 0.0932, 0.2486], ["Se", "32h", 0.016, 0.083, 0.7514], ["Se", "32h", -0.0016, 0.2502, 0.1631], ["Se", "32h", 0.0016, 0.2501, 0.6636]], "relaxed_in": "r²SCAN", "starting_structure": "a measured one from the Crystallography Open Database"}, "ground_state": {"method": "r²SCAN", "program": "our DFT code", "energy_above_hull_meV_per_atom": 0, "magnetic_order": "none"}, "notes_on_the_results": {"notes": ["Charges from +1 to −1 were calculated, in a supercell of 56 atoms whose images lie 12.3 Å apart. There, at one mean-value k-point, away from Γ, VASP relaxed eleven defect structures with PBEsol, and then, with r²SCAN, the best at each charge that the defect held. A relaxation stops, often at its first step in the second functional, once it is predicted to gain under 4 meV more in the first or 8 meV in the second, and that gain is counted. One that runs out of steps may have up to 50 meV left. The size correction (after Kumagai and Oba) uses a static permittivity of 9.8 to 12.6 by axis. Of three sites it is on the one that is lowest at a charge of −1, by 0.13 and 0.35 eV in PBEsol. Its other charges were started only there, and on another site its levels may differ. Of the four sites that Se has, only three were calculated.", "Aligned by the mean electrostatic potential, HSE06's valence-band top lies 0.28 eV below r²SCAN's, and its conduction-band bottom 0.31 eV above r²SCAN's, whose gap is 2.44 eV with the supercell's settings. Unless it is said below, a deep level stays put while those edges move, so its depth changes by that edge's shift.", "At the level (0/−1) the hole is localised on a single N (one with 2 Ca and 2 Ga neighbours). Its energy is taken from the orbital that it empties, in the distorted cell with that orbital filled, since r²SCAN would spread it out, and moves with the valence-band top from r²SCAN to HSE06. It isn't known whether the defect can turn positive, since no starting structure put a second hole into the first one's distortion.", "At a charge of −1, it has 2 Ga at 1.91 Å and 2 Ca at 2.45 Å, where Se had 2 Ga at 2.38 to 2.43 Å and 2 Ca at 3.13 Å, and lies 0.3 Å off the site, and 2 Ca atoms have moved 0.8 Å towards the defect's site. At a charge of 0 the defect has the localised hole. 68% of its orbital is on one N. The N's 2 bonds to Ga, of 1.91 Å, hardly change, and its 2 bonds to Ca, of 2.45 Å, lengthen by between 0.07 and 1.61 Å. The N moves 0.73 Å relative to those neighbours.", "At a charge of 0 the defect can capture an electron from the conduction-band bottom, which frees 2.31 eV. The atoms then move, by 8.8 amu^½ Å in mass-weighted distance, and give 0.70 eV to phonons, so the emission peaks at 1.61 eV. Of that relaxation, 0.17 eV is the correction for the cell's size, mostly for the ions' polarisation beyond it. The motion and its forces are only those within the cell. By the forces that set off that motion, the phonons' mean energy is 24 meV, and so the Huang–Rhys factor is 29. That makes the band 0.31 eV wide at half its height in the cold, and 0.46 eV at 300 K. The two states' parabolas cross 0.92 eV up, which is the classical barrier to capture without light. Any error in HSE06's gap passes into these energies. Stiff modes rule the phonons' mean energy, so the Huang–Rhys factor is a lower bound. In our tests in GaN, this method's emission peaks were 0.15 to 0.9 eV too low.", "With the Fermi level at the valence-band top, the formation energy is 4.64 eV at a charge of +1. By these runs that charge is never stable, and in a larger cell the defect may not keep it.", "Only the nearest neighbours are listed, so longer bonds may be left out. HSE06 often makes so wide a gap too narrow, by a few tenths of an eV or, in the widest, by over 2 eV, so levels may lie further from one edge or both than is given, and one just inside the true gap may be missed. The edges' error also passes into the formation energies of charged states, and of those with a shallow or localised carrier.", "The remaining notes are on the crystal's structure and ground state.", "An estimate puts this formula's other structure higher. It rests on a stored DFT result in our DFT code's r²SCAN+rVV10, shifted by a fit to the scale of our DFT code's r²SCAN. Only the shift depends on a structure that a learned potential relaxed."]}, "run_times": {"this_property": ["Our DFT code, r²SCAN single point (56 atoms, 2×2×2 k-mesh): 39 s on 4 vCPUs (AMD EPYC).", "Our DFT code, HSE06 single point with band energies (56 atoms, 4 k-points, bands at 3 k-points): 15 min on 32 vCPUs (AMD EPYC).", "Our DFT code, r²SCAN single point with band energies (56 atoms, 3×3×3 k-mesh, bands at 4 k-points): 35 s on 16 vCPUs (AMD EPYC).", "Our DFT code, r²SCAN DFPT Γ-point phonons, permittivity and Born charges with their ground state (56 atoms, 16 k-points, further k-points of its own for the field's response): 9.6 min on 16 vCPUs (AMD EPYC).", "pydefect, finite-size charge corrections, 17 runs: 2 to 3 s each on 4 vCPUs, summing to 41 s.", "Its runs, timed or not, include those on the perfect crystal, and any on an element, but not those behind its hull of competing phases."]}}